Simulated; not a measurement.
{"formula": "KPuSnS3", "space_group": "P2_1/m", "property": "magnetic ground state among collinear orders", "method": {"name": "r²SCAN+rVV10", "program": "dft", "known_error": "On compounds of Ce, Yb and the actinides in our tests, it told rightly whether a magnet has a net moment or is an antiferromagnet in 29 of 41, and gave moments to 30 of 43 that have no magnetic order."}, "notes": ["The moments are spins alone, and a site's is that within a sphere whose radius is about 0.4 of its atom's shortest bond.", "A label such as S1 counts that element's sites, in the structure's order.", "The values with spin–orbit coupling rest on a further run, with no atom moved and the spins started along c. All the others leave it out. A small change in an actinide's spin doesn't show that the coupling matters little.", "A partly filled 5f shell has several states in r²SCAN, and a calculation can end in one that is up to 0.1 eV per atom above the lowest, with another gap and another ranking of the magnetic orders.", "The moments on plutonium are the spins alone, without the orbital moment, which opposes the spin and is usually as large or larger. The real moments on plutonium, and their order, may be quite different, or they may vanish. With five 5f electrons plutonium's real moment is about 1 μB at most, and with six it is zero, so a larger spin here doesn't mean a larger real moment.", "r²SCAN puts the filled 5f levels of plutonium too high and the empty ones too low, so the real gap may be much wider than r²SCAN's.", "With spin–orbit coupling a gap in r²SCAN+rVV10 is usually too narrow, so it needn't be nearer the real one than the gap without."], "caution": "Some of these results are doubtful; see the notes after them.", "structure": {"cell": {"a": 7.913, "b": 4.08, "c": 11.467, "beta": 106.42}, "sites": [["K", "2e", 0.1953, 0.25, 0.2336], ["Pu", "2e", 0.6331, 0.25, 0.1495], ["Sn", "2e", 0.176, 0.25, 0.5601], ["S", "2e", 0.1144, 0.25, 0.7667], ["S", "2e", 0.609, 0.25, 0.3893], ["S", "2e", 0.6175, 0.25, 0.9061]], "relaxed_in": "r²SCAN+rVV10", "starting_structure": "a calculated one from the Alexandria database"}, "values": {"magnetic_order": "ferromagnetic", "kind_of_order_is_decided_in_this_method": false, "net_moment_μB_per_formula_unit": 5.0, "magnetisation_T": 0.33, "site_moments_μB": {"Pu": 4.71, "S1": -0.03, "S3": -0.06}, "with_spin_orbit": {"sizes_of_spin_moments_μB": {"Pu": 4.52}, "net_spin_moment_μB_per_formula_unit": 4.84}, "without_it_on_the_same_k_points": {"sizes_of_spin_moments_μB": {"Pu": 4.71}, "net_spin_moment_μB_per_formula_unit": 5.0}, "list_of_orders": [{"order": "spins opposed in none of the Pu–Pu pairs at 4.03 Å, none at 7.80 Å and all at 8.72 Å", "energy_meV_per_magnetic_atom": 0.0}, {"order": "parallel spins", "energy_meV_per_magnetic_atom": 0}, {"order": "spins opposed in none of the Pu–Pu pairs at 4.03 Å, all at 7.80 Å and all at 8.72 Å", "energy_meV_per_magnetic_atom": 0.0}, {"order": "spins opposed in none of the Pu–Pu pairs at 4.03 Å, all at 7.80 Å and none at 8.72 Å", "energy_meV_per_magnetic_atom": 0.1}, {"order": "spins opposed in all of the Pu–Pu pairs at 4.03 Å, all at 7.80 Å and none at 8.72 Å", "energy_meV_per_magnetic_atom": 10.9}]}, "ground_state": {"method": "r²SCAN+rVV10", "program": "dft", "energy_above_hull_meV_per_atom": 63}, "notes_on_the_results": {"notes": ["By their coarse meshes of k-points, the list's energies can be several meV off.", "The magnetic order is undecided, since the lowest states are too close to rank with confidence. One of them has opposed spins and no net moment, and the values are for another.", "This is the lowest state found from ten collinear starts. The list's distances and energies, per Pu, are from rougher runs with fewer k-points, on the structure relaxed from parallel spins. With the full k-points, and relaxed only where that promised a gain, the best other state lies within 0.1 meV per Pu of it. The list leaves out further states, from +4.4 up."]}}